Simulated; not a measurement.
{"step": "HCO* → CO* + H*", "face": "D0₂₃-ZrAl₃(110)", "about": "Part of a network of reactions for the thermal atomic layer deposition of ZrAl3 on itself. The slab was cut from the crystal at rev-vdW-DF2's lattice (a = 4.007, c = 17.296 Å), and is 8.6 Å thick, with its lowest 57% of atoms held and Al outermost. In rev-vdW-DF2 it had the lowest surface energy of 26 endings of 5 low-index faces that aren't polar, each in its smallest cell, at chemical potentials midway between those of the film's equilibria with its two neighbouring solids. In rev-vdW-DF2's tests of this slab with Cl, CO and an adatom, a finer k-mesh than the energies' moved an energy of adsorption by up to 0.03 eV (1.9%), a wider cell (where the site was the same) by 0.01 eV (0.7%), and more held layers by 0.05 eV (3.6%), where the percentages are of those energies' mean size. The film is taken to be this form of the crystal, though it may grow in another, or be amorphous.", "method": "Plane-wave PAW DFT in our DFT code. rev-vdW-DF2 made the structures and vibrations, from starts that learned potentials proposed, and r²SCAN+rVV10, optB88-vdW and RPBE are single points on those structures. optB88-vdW is close kin to rev-vdW-DF2, so their agreement shows little, and RPBE has no dispersion, so it binds large fragments too weakly. A star marks what is adsorbed. Each fragment is alone in its cell on a clean face, where a film that grows is crowded and rough. Energies are electronic, with no zero-point energy unless they say so. The slab is Al66Zr18, with its lowest 48 atoms held, in a cell of 1.47 nm² by 25 Å, with a dipole correction. Its k-mesh is 2×2 shifted for structures and 3×3 shifted for energies, which are extrapolated from a Gaussian smearing of 0.2 eV. Each energy had a search for lower electronic states. rev-vdW-DF2's also tested for a magnet, and the other methods have spin only where it found one. Wavenumbers are with the slab held still, so by the reduced mass the stretch of a bond to one of its atoms is too low, by up to about half where that atom is much the lighter. Reactants and products are each at their lowest found, and apart, from runs that aren't among those timed here. Atoms count as bonded within 1.22 times the sum of their covalent radii plus 0.1 Å, and hollows of different stacking aren't told apart.", "search": "The learned potential PET-MAD began 18 scans and 40 guesses with the bonds half made, and refined the lowest, which it also tried at 24 other places. Another learned potential climbed from 32 copies of the lowest tops. DFT tried 4 of the lowest paths, and a lower one may exist. Moves between sites and conformers are taken to be faster than the step. One calculator jumped between all these structures, which is the likely cause of any warning on its trajectory's energy.", "known_errors": ["Against 15 barriers of small molecules on Ru, Rh, Ir and NiAl, derived from measurements (three are those of functionals that match molecular beams, one of them RPBE), the mean absolute error was 0.41 eV (46% of the mean size) in rev-vdW-DF2, 0.50 (55%) in r²SCAN+rVV10, 0.35 (39%) in optB88-vdW and 0.16 (18%) in RPBE. On average rev-vdW-DF2 put the 7 from the gas 0.56 eV (77%) too low, the 5 splittings on the surface 0.29 eV (31%) too low and the 3 recombinations 0.28 eV (22%) too high. In rev-vdW-DF2, 29 differences between them of over 0.2 eV (0.87 on average) were 58% off, and 86% had the right sign. So rev-vdW-DF2 missed our pass mark (0.2 eV and 25%, with differences under 50% off and 85% right in sign). RPBE met it. Trends between faces are barely tested. No measured case had a halogen, a precursor or a large ligand, or was on Mo or a silicide.", "A random 162 steps were searched again on PET-MAD alone, about three times as hard and from another seed. In rev-vdW-DF2 its top was over 0.1 eV lower (about 14% of a typical barrier) in 24, and that much higher in 11. Only 10 of the lower ones were converged saddles that lead to the products, and those were at most 0.5 eV lower.", "As a test of the program alone, VASP made r²SCAN+rVV10 single points on the same structures for 1099 steps of smaller fragments without spin. Its barriers differed from our DFT code's by a mean 0.004 eV (0.6% of their mean size), and by at most 0.03."], "outcome": "The top is a saddle that was converged on DFT's forces, with a negative curvature along its mode. DFT relaxations from its two sides gave the structures before and after it. Those could stop at 0.05 eV/Å, so either may be a shelf and no true minimum.", "top_above_the_reactants_eV": {"rev-vdW-DF2": 1.15, "r²SCAN+rVV10": 1.19, "optB88-vdW": 1.18, "RPBE": 1.08, "range": "0.11 eV, 10% of their mean size (0.04 eV without RPBE)"}, "reaction_energy_eV": {"rev-vdW-DF2": 0.27, "r²SCAN+rVV10": 0.31, "optB88-vdW": 0.31, "RPBE": 0.01, "range": "0.30 eV, 133% of their mean size (0.04 eV without RPBE)", "signs": "too near zero to tell"}, "rates": {"about": "By transition-state theory, at kT/h over the highest in free energy of the top and the two sides, with no tunnelling, diffusion or count of equivalent paths. Where two fragments meet, a constant is per site, and is to be multiplied by both coverages. The adsorbate's atoms vibrate harmonically on a rigid slab, with imaginary modes and those under 50 cm⁻¹ raised to that, which understates the entropy of what is loosely bound.", "°C": [200, 300, 400], "forward": {"rev-vdW-DF2_zero_point_change_to_the_top_eV": -0.19, "rev-vdW-DF2_prefactor_over_the_top_at_300_°C_per_s": "1.7e+13", "log10_rate_constant_per_s": {"rev-vdW-DF2": [2.9, 4.8, 6.1], "r²SCAN+rVV10": [2.4, 4.4, 5.8], "optB88-vdW": [2.6, 4.5, 5.9], "RPBE": [3.6, 5.4, 6.6], "range": [1.2, 1.0, 0.8], "range_without_RPBE": [0.5, 0.4, 0.3]}}, "backward": {"rev-vdW-DF2_zero_point_change_to_the_top_eV": -0.05, "rev-vdW-DF2_prefactor_over_the_top_at_300_°C_per_s": "1.1e+12", "log10_rate_constant_per_s": {"rev-vdW-DF2": [3.2, 4.8, 5.9], "r²SCAN+rVV10": [3.2, 4.8, 5.9], "optB88-vdW": [3.4, 4.9, 6.0], "RPBE": [1.2, 3.2, 4.5], "range": [2.2, 1.7, 1.5], "range_without_RPBE": [0.2, 0.1, 0.1]}}}, "in_rev-vdW-DF2": {"apart": {"HCO*": "C to 1 Al and 1 Zr; O to 1 Al and 1 Zr", "CO*": "C to 1 Zr", "H*": "H to 2 Al"}, "along_the_path": {"before": {"eV_against_the_top_on_the_structures_mesh": -0.5, "parting_C1–H2_Å": 1.16, "bonded": "C to 2 Al and 1 Zr; H to 1 Zr; O to 1 Al"}, "top": {"eV_against_the_top_on_the_structures_mesh": 0.0, "parting_C1–H2_Å": 1.81, "bonded": "C to 2 Al and 1 Zr; H to 1 Zr; O to 1 Al"}, "after": {"eV_against_the_top_on_the_structures_mesh": -0.09, "parting_C1–H2_Å": 2.43, "bonded": "C to 2 Al and 1 Zr; H to 2 Al and 1 Zr; O to 1 Al"}}, "at_the_top": {"bonds_to_the_slab_Å": {"C1–Al(s)": [1.98, 2.11], "C1–Zr(s)": [2.31], "H2–Zr(s)": [1.98], "O3–Al(s)": [1.88]}, "own_bonds_Å": {"C1–O3": 1.31}, "bader_charge_e": -2.19, "bader_charges_e": {"C1": -0.48, "H2": -0.47, "O3": -1.24}, "work_function_eV": {"clean": 4.21, "with_it": 4.39}, "d_band_centre_of_the_bonded_atoms_when_clean_eV": 1.24, "largest_move_of_a_slab_atom_Å": 0.38, "wavenumbers_cm-1": "687i 192 287 342 379 471 479 1209 1340", "structure_Å": "C1 0.00 0.00 0.50; H2 1.47 -1.05 0.52; O3 -0.88 -0.35 1.41; Zr(s) 0.89 -0.99 -1.38; Al(s) -1.87 -0.73 -0.15; Al(s) 0.52 1.79 -0.16"}}, "run_times": ["a search for a fragment's poses with the learned potential PET-MAD (87 atoms): 266 s on 16 vCPUs (Intel Xeon).", "a search for a step's saddles with the learned potential PET-MAD (87 atoms): 1,445 s on 16 vCPUs (Intel Xeon).", "rev-vdW-DF2 search for a saddle and its ends in our DFT code, with the learned potential PET-MAD choosing the steps, 2 runs (87 atoms): 388 to 644 s each on 16 vCPUs (AMD EPYC, Intel Xeon).", "rev-vdW-DF2 relaxation of a slab in our DFT code (84 atoms): 34 s on 16 vCPUs (Intel Xeon).", "rev-vdW-DF2 single point on a slab in our DFT code, with a search for lower electronic states, 3 runs (84 to 87 atoms): 63 to 272 s each on 16 vCPUs (AMD EPYC, Intel Xeon).", "r²SCAN+rVV10 single point on a slab in our DFT code, with a search for lower electronic states, 2 runs (84 to 87 atoms): 99 to 463 s each on 16 vCPUs (AMD EPYC, Intel Xeon).", "optB88-vdW single point on a slab in our DFT code, with a search for lower electronic states, 2 runs (84 to 87 atoms): 56 to 89 s each on 16 vCPUs (AMD EPYC, Intel Xeon).", "RPBE single point on a slab in our DFT code, with a search for lower electronic states, 2 runs (84 to 87 atoms): 31 to 43 s each on 16 vCPUs (AMD EPYC, Intel Xeon).", "searches for saddles and their ends with a learned potential, and not DFT (87 atoms): 26 s on one shared H100.", "rev-vdW-DF2 force constants of an adsorbate by finite differences in our DFT code (87 atoms): 723 s on 16 vCPUs (Intel Xeon)."]}